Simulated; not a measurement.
{"formula": "K2MnF6", "space_group": "Fm-3m", "property": "electric field gradients and quadrupole couplings", "method": {"name": "r²SCAN+U (U = 1.7 eV on Mn)", "program": "dft", "known_error": "In our tests on 74 crystals, none a known magnet or with a U, 83 quadrupole couplings lay typically 10% from the measured ones, but small ones can be far off, and in four salts with nearly degenerate d orbitals Fe's Mössbauer splittings were mostly 1.6 to 3 times too large."}, "notes": ["The gradients are for atoms at rest. Vzz is the tensor's principal value of largest size.", "The gradients are those of the magnetic state, whose order, uneven filling of the orbitals or slight distortion can give a site a gradient or an asymmetry that the structure's symmetry forbids. Where it makes a site's atoms differ, the largest is given.", "The remaining notes are on the crystal's structure and ground state.", "In our tests on five chlorides and bromides, the gap in r²SCAN with a U was up to 1.5 eV too narrow. We have tested no fluoride, whose gap may be several eV too narrow.", "r²SCAN+U can choose the wrong magnetic order, or give one to a crystal that really has none."], "caution": "The crystal's structure or ground state is in some doubt; see the notes after the results.", "structure": {"cell": {"a": 8.123}, "sites": [["K", "8c", 0.25, 0.25, 0.25], ["Mn", "4a", 0, 0, 0], ["F", "24e", 0.2228, 0, 0]], "relaxed_in": "r²SCAN+U (U = 1.7 eV on Mn)", "starting_structure": "a calculated one from the Materials Project"}, "values": {"sites": {"K": {"Vzz_1e21_V_per_m2": 0.0}, "Mn": {"Vzz_1e21_V_per_m2": 0.0}, "F": {"Vzz_1e21_V_per_m2": 12.4, "asymmetry": 0.0, "Vzz_axis": "along ⟨100⟩ (towards a neighbouring Mn)"}}}, "ground_state": {"method": "r²SCAN+U", "program": "dft", "energy_above_hull_meV_per_atom": 5, "magnetic_order": "antiferromagnetic", "kind_of_order_is_decided_in_this_method": false}, "notes_on_the_results": {"notes": ["Among the atoms of F, Vzz lies along 3 different directions.", "By Löwdin's projections, F's p orbital along the axis of Vzz holds 1.74 electrons, and the two across it 1.94 each on average. These counts move charge from anions to cations, so they compare only between sites with like neighbours, and to about 0.03 electron. In our tests such counts followed large changes of a gradient, but not always those of about 10%.", "The remaining notes are on the crystal's structure and ground state.", "The crystal lies 5 meV per atom above another structure of this formula, one built by analogy with a form of K₂TcF₆, in space group P-3m1.", "The magnetic order is undecided, since the lowest states are too close to rank with confidence.", "The gap depends on the order: in r²SCAN+U and on the same k-points, another state, with a net moment of 3.0 μB per formula unit, has a gap that is 0.08 eV narrower."]}, "run_times": {"this_property": ["r²SCAN+U single point with electric field gradients (18 atoms, 216 k-points, spin-polarised): 15 s on 16 vCPUs (AMD EPYC).", "r²SCAN+U single point (18 atoms, 216 k-points, spin-polarised): 19 s on 16 vCPUs (AMD EPYC).", "Together these used 9.1 vCPU-minutes."]}}